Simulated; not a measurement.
{"formula": "V3SBr7", "space_group": "Cm", "property": "magnetic ground state among collinear orders", "method": {"name": "r²SCAN+U+rVV10 (U = 1 eV on V)", "program": "dft", "known_error": "On oxides and halides with a U in our tests, it told rightly whether a magnet has a net moment or is an antiferromagnet in 158 of 184, missed measured ordered moments by 0.3 μB on average, and gave an order to 10 of 11 that really have none. Its competing phases and elements may have used any of our builds. Put on one zero, their energies agreed within 0.13 meV per atom in nine of ten, but about one magnetic run in fifty ended in another state."}, "notes": ["The moments are spins alone, and a site's is that within a sphere whose radius is about 0.4 of its atom's shortest bond.", "A label such as V2 counts that element's sites, in the structure's order.", "In our tests on five chlorides and bromides, the gap in r²SCAN with a U was up to 1.5 eV too narrow.", "With a U, an order of the d orbitals can distort a crystal far more than it really does."], "caution": "Some of these results are doubtful; see the notes after them.", "values": {"magnetic_order": "ferromagnetic", "kind_of_order_is_decided_in_this_method": false, "net_moment_μB_per_formula_unit": 6.0, "magnetisation_T": 0.25, "site_moments_μB": {"V2": 1.79, "V1": 1.84, "S": -0.1, "Br5": -0.04, "Br2": -0.03, "Br4": -0.04, "Br1": -0.04}, "list_of_orders": [{"order": "parallel spins", "energy_meV_per_magnetic_atom": 0}, {"order": "spins opposed in none of the V–V pairs at 3.51 Å, none at 3.82 Å and all at 6.04 Å", "energy_meV_per_magnetic_atom": 0.6}, {"order": "spins opposed in none of the V–V pairs at 3.51 Å, 2/3 at 3.82 Å and none at 6.04 Å", "energy_meV_per_magnetic_atom": 2.1}, {"order": "spins opposed in none of the V–V pairs at 3.51 Å, 2/3 at 3.82 Å and all at 6.04 Å", "energy_meV_per_magnetic_atom": 2.5}]}, "structure": {"cell": {"a": 12.836, "b": 7.232, "c": 6.035, "beta": 90.45}, "sites": [["V", "2a", 0, 0, 0], ["V", "4b", 0.2437, 0.2354, 0.9947], ["S", "2a", 0.1618, 0, 0.7916], ["Br", "2a", 0.3262, 0, 0.2542], ["Br", "2a", 0.665, 0, 0.7679], ["Br", "2a", 0.8287, 0, 0.2455], ["Br", "4b", 0.0811, 0.2443, 0.2443], ["Br", "4b", 0.4122, 0.2524, 0.7685]], "relaxed_in": "r²SCAN+U+rVV10 (U = 1 eV on V)", "starting_structure": "a calculated one, made by putting other elements into a structure from the Materials Project or the Crystallography Open Database and relaxing it with the learned potential PET-OMat"}, "ground_state": {"method": "r²SCAN+U+rVV10", "program": "dft", "energy_above_hull_meV_per_atom": 28}, "notes_on_the_results": {"notes": ["By their coarse meshes of k-points, the list's energies can be several meV off.", "The crystal's relaxation began in space group P3m1 with 11 atoms in the primitive cell, and didn't keep that symmetry.", "The magnetic order is undecided, since an order that lay near or below parallel spins in rougher runs has no final run on this structure. The values are for the lowest that has one.", "This is the lowest state found from 15 collinear starts. The list's distances and energies, per V, are from rougher runs with fewer k-points, on the structure to which parallel spins first relaxed. With the two compared states relaxed and with the full k-points, the best other state (spins opposed in 2/3 of the pairs at 3.51 Å, none at 3.82 Å and none at 6.04 Å) lies 2.9 meV per V higher. The list leaves out further states, from +4.4 up.", "Parallel spins gain 10.4 meV per V by a distortion that changes the crystal's symmetry, to which an opposed order led.", "Another order, which lay 0.6 meV per V above parallel spins in the rougher runs, has no final run on this state's structure. So their lead may be smaller.", "The electrons with a U may settle in several states, and this is the lowest that a search found in this cell. The orbitals with a U have less symmetry than the starting structure, and the atoms were free to follow. A run that starts from free atoms' orbitals, with high parallel spins, ends instead in another insulating state. That lies 2 meV per atom above the lowest state that a search of the orbitals finds, with both on a starting guess that a learned potential had relaxed and DFT hadn't."]}}